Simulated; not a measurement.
{"formula": "FeAu8", "space_group": "I4/mmm", "property": "magnetic ground state among collinear orders", "method": {"name": "r²SCAN", "program": "dft", "known_error": "On metals of V to Ni other than oxides and halides in our tests, it told rightly whether a magnet has a net moment or is an antiferromagnet in 82 of 96, made strong magnets' net moments 14% too large on average, and gave moments to 13 of 22 that have no magnetic order. Its competing phases and elements may have used any of our builds. Put on one zero, their energies agreed within 0.13 meV per atom in nine of ten, but about one magnetic run in fifty ended in another state."}, "notes": ["The moments are spins alone, and a site's is that within a sphere whose radius is about 0.4 of its atom's shortest bond.", "The values with spin–orbit coupling rest on a further run, with no atom moved and the spins started along c. All the others leave it out.", "r²SCAN puts the magnetic metals Cr, Fe and Co too low in energy beside many of their compounds, so one that has been made can seem unstable, most of all where that element is among its competing phases.", "Plain r²SCAN's moments in the antiferromagnetic metals that we tested were about right where the measured ones are large, but 1 to 2 μB too high where those are about 2 μB or less. Plain r²SCAN also gives moments, small or large, to many metals that have no magnetic order."], "caution": "Some of these results are doubtful; see the notes after them.", "structure": {"cell": {"a": 8.783, "c": 4}, "sites": [["Fe", "2a", 0, 0, 0], ["Au", "8h", 0.3383, 0.3383, 0], ["Au", "8i", 0.3297, 0, 0]], "relaxed_in": "r²SCAN", "starting_structure": "a calculated one from the Alexandria database"}, "values": {"magnetic_order": "antiferromagnetic", "kind_of_order_is_decided_in_this_method": true, "net_moment_μB_per_formula_unit": 0.0, "site_moments_μB": {"Fe": [3.31, -3.31]}, "with_spin_orbit": {"sizes_of_spin_moments_μB": {"Fe": 3.29}}, "without_it_on_the_same_k_points": {"sizes_of_spin_moments_μB": {"Fe": 3.29}}, "list_of_orders_from_another_structure_or_filling": [{"order": "the ground state's order (spins opposed in all of the Fe–Fe pairs at 3.87 Å and half at 6.60 Å)", "energy_meV_per_magnetic_atom": -68}, {"order": "spins opposed in none of the Fe–Fe pairs at 3.87 Å and half at 6.60 Å", "energy_meV_per_magnetic_atom": -34}, {"order": "spins opposed in none of the Fe–Fe pairs at 3.87 Å and all at 6.60 Å", "energy_meV_per_magnetic_atom": -23}, {"order": "parallel spins", "energy_meV_per_magnetic_atom": 0}]}, "ground_state": {"method": "r²SCAN", "program": "dft", "energy_above_hull_meV_per_atom": 43}, "notes_on_the_results": {"notes": ["By their coarse meshes of k-points, the list's energies can be several meV off.", "Spins are opposed in all of the Fe–Fe pairs at 4.00 Å. The spins form alternating (101) layers, 3.6 Å apart.", "This is the lowest state found from five collinear starts. The list's distances and energies, per Fe, are from rougher runs with fewer k-points, on the structure to which parallel spins first relaxed. With the two compared states relaxed and with the full k-points, this state lies 16.7 meV per Fe below parallel spins. The list leaves out the state without moments, which lies at +2140.", "Parallel spins gain 48 meV per Fe by a distortion that changes the crystal's symmetry, to which an opposed order led, and the comparison allows for that.", "In its magnetic order, a distortion strains the crystal by up to 0.9% and shifts atoms by up to 0.02 Å, which is averaged out in the structure that is given.", "The list is from before parallel spins gained 48 meV per Fe, so its differences hold much of that gain, and aren't couplings of the spins."]}}